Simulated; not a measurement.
{"material": "amorphous TbYO₃ on GaN", "family": "amorphous insulators on GaN and silicon carbide", "design": {"channel": "GaN", "host": "Tb", "guest": "Y", "share": 0.5, "nitrogen": 0}, "what": "one periodic stack of amorphous TbYO₃ and GaN(0001), with two interfaces", "formula": "Ga120Tb20Y20H18N120O69", "method": "Quenched from the melt with the learned potential PET-MAD, and partly relaxed in r²SCAN (our DFT code) with the channel's inner planes held. The barriers use this stack's line-up, HSE06 edges for the channel, and dielectric-dependent PBE0 edges for the vibrating glass. The channel is two mirrored halves, whose backs are capped with hydrogen and face each other across a gap.", "check_against_measurements": {"summary": "Barriers for holes were compared with 18 photoemission values from three groups, mostly of simple oxides on GaN. A change of insulator within one group's values was 0.63 eV off, against 1.03 eV for predicting no change, but among the metal oxides alone it was hardly better than predicting no change. Barriers for electrons failed the same check (1.6 eV off, no better than no change), and oxynitrides, the interface's own dipole and the other properties are unchecked.", "properties": {"barrier for holes": {"bar": "missed, with an error in a change of 0.63 eV, where 0.5 was allowed and predicting no change gives 1.03", "least_change_taken_as_resolved": "0.65 eV"}}, "failed": {"barrier for electrons": "an error in a change of 1.63 eV, against a bar of 0.50 and 1.60 for predicting no change"}}, "known_limit": "Against 12 measured cases on GaN and SiC, ten of this method's conduction edges were within about 0.8 eV, as often high as low. MgO's was about 3 eV too low, and that of an oxide of Al and Ti 1.5 eV too high. So a change in the barrier for electrons between insulators was no better than predicting none. Where our DFT code holds a lanthanide's 4f shell in the core, it uses pslibrary's PAW files with an added f projector. That projector was set by agreement with VASP, so a repeat in VASP isn't wholly independent.", "caveats": ["The learned potential treated Tb as Y. DFT has Tb with its 4f shell in the core, so the edges leave out any 4f levels.", "By our own rule, a cell is partly crystallised if its cations' strongest Bragg peak is over half a perfect crystal's. Glassy ones have 0.15 to 0.4 of it, and some lie between.", "The hybrid's gaps of these glasses can miss those of real films by about 2 eV either way. Silica's is 9.9 eV against a measured 8.9 (Afanas'ev and Stesmans, 2000), and MgO's barriers on GaN are 2.3 eV for holes and 0.1 for electrons, against a measured 1.2 and 2.8 (Supardan and colleagues, 2019)."], "quench_ps": 13.8, "partly_crystallised": false, "strongest_bragg_peak_of_the_cations": 0.386, "barriers_ev": {"electrons": 1.707, "holes": 0.766}, "r2scan_gap_at_one_k_point_ev": 2.391, "largest_force_left_ev_angstrom": 0.1, "structure_from_learned_potential": {"lattice_angstrom": [[9.567, 5.524, 0.0], [-9.567, 5.524, 0.0], [0.0, 0.0, 45.909]], "sites_fractional": [["Ga", 0.998, 0.495, 0.6108], ["Ga", 0.1645, 0.8341, 0.6115], ["Ga", 0.9924, 0.9988, 0.6125], ["Ga", 0.1649, 0.3333, 0.6023], ["Ga", 0.3284, 0.6743, 0.609], ["Ga", 0.3298, 0.1628, 0.6125], ["Ga", 0.4931, 0.4983, 0.6131], ["Ga", 0.6604, 0.827, 0.6125], ["Ga", 0.5065, 0.0061, 0.6118], ["Ga", 0.6617, 0.3402, 0.6121], ["Ga", 0.843, 0.6699, 0.6102], ["Ga", 0.8296, 0.1658, 0.6124], ["N", 0.1585, 0.6659, 0.5961], ["N", 0.3343, 0.9993, 0.5978], ["N", 0.1632, 0.1643, 0.5976], ["N", 0.3316, 0.5042, 0.5973], ["N", 0.5013, 0.8365, 0.5969], ["N", 0.4914, 0.3332, 0.5976], ["N", 0.6655, 0.6616, 0.5988], ["N", 0.8253, 0.9972, 0.5979], ["N", 0.6695, 0.1757, 0.5975], ["N", 0.8336, 0.4989, 0.5971], ["N", 0.0025, 0.8402, 0.5965], ["N", 0.9957, 0.3278, 0.5958], ["Ga", 0.165, 0.6669, 0.5542], ["Ga", 0.3338, 0.9996, 0.5552], ["Ga", 0.1663, 0.1636, 0.554], ["Ga", 0.3359, 0.5027, 0.5536], ["Ga", 0.5014, 0.8352, 0.5546], ["Ga", 0.4991, 0.3333, 0.5551], ["Ga", 0.6669, 0.6663, 0.5554], ["Ga", 0.832, 0.9996, 0.5553], ["Ga", 0.6671, 0.1681, 0.5551], ["Ga", 0.833, 0.4995, 0.5547], ["Ga", 0.0007, 0.8343, 0.5545], ["Ga", 0.997, 0.3324, 0.5533], ["N", 0.0, 0.5, 0.5406], ["N", 0.1667, 0.8333, 0.5406], ["N", 0.0, 0.0, 0.5406], ["N", 0.1667, 0.3333, 0.5406], ["N", 0.3333, 0.6667, 0.5406], ["N", 0.3333, 0.1667, 0.5406], ["N", 0.5, 0.5, 0.5406], ["N", 0.6667, 0.8333, 0.5406], ["N", 0.5, 0.0, 0.5406], ["N", 0.6667, 0.3333, 0.5406], ["N", 0.8333, 0.6667, 0.5406], ["N", 0.8333, 0.1667, 0.5406], ["Ga", 0.0, 0.5, 0.498], ["Ga", 0.1667, 0.8333, 0.498], ["Ga", 0.0, 0.0, 0.498], ["Ga", 0.1667, 0.3333, 0.498], ["Ga", 0.3333, 0.6667, 0.498], ["Ga", 0.3333, 0.1667, 0.498], ["Ga", 0.5, 0.5, 0.498], ["Ga", 0.6667, 0.8333, 0.498], ["Ga", 0.5, 0.0, 0.498], ["Ga", 0.6667, 0.3333, 0.498], ["Ga", 0.8333, 0.6667, 0.498], ["Ga", 0.8333, 0.1667, 0.498], ["N", 0.1667, 0.6667, 0.4841], ["N", 0.3333, 1.0, 0.4841], ["N", 0.1667, 0.1667, 0.4841], ["N", 0.3333, 0.5, 0.4841], ["N", 0.5, 0.8333, 0.4841], ["N", 0.5, 0.3333, 0.4841], ["N", 0.6667, 0.6667, 0.4841], ["N", 0.8333, 1.0, 0.4841], ["N", 0.6667, 0.1667, 0.4841], ["N", 0.8333, 0.5, 0.4841], ["N", 0.0, 0.8333, 0.4841], ["N", 1.0, 0.3333, 0.4841], ["Ga", 0.1667, 0.6667, 0.4414], ["Ga", 0.3333, 1.0, 0.4414], ["Ga", 0.1667, 0.1667, 0.4414], ["Ga", 0.3333, 0.5, 0.4414], ["Ga", 0.5, 0.8333, 0.4414], ["Ga", 0.5, 0.3333, 0.4414], ["Ga", 0.6667, 0.6667, 0.4414], ["Ga", 0.8333, 1.0, 0.4414], ["Ga", 0.6667, 0.1667, 0.4414], ["Ga", 0.8333, 0.5, 0.4414], ["Ga", 0.0, 0.8333, 0.4414], ["Ga", 1.0, 0.3333, 0.4414], ["N", 0.0, 0.5, 0.4275], ["N", 0.1667, 0.8333, 0.4275], ["N", 0.0, 0.0, 0.4275], ["N", 0.1667, 0.3333, 0.4275], ["N", 0.3333, 0.6667, 0.4275], ["N", 0.3333, 0.1667, 0.4275], ["N", 0.5, 0.5, 0.4275], ["N", 0.6667, 0.8333, 0.4275], ["N", 0.5, 0.0, 0.4275], ["N", 0.6667, 0.3333, 0.4275], ["N", 0.8333, 0.6667, 0.4275], ["N", 0.8333, 0.1667, 0.4275], ["Ga", 0.0, 0.5, 0.3849], ["Ga", 0.1667, 0.8333, 0.3849], ["Ga", 0.0, 0.0, 0.3849], ["Ga", 0.1667, 0.3333, 0.3849], ["Ga", 0.3333, 0.6667, 0.3849], ["Ga", 0.3333, 0.1667, 0.3849], ["Ga", 0.5, 0.5, 0.3849], ["Ga", 0.6667, 0.8333, 0.3849], ["Ga", 0.5, 0.0, 0.3849], ["Ga", 0.6667, 0.3333, 0.3849], ["Ga", 0.8333, 0.6667, 0.3849], ["Ga", 0.8333, 0.1667, 0.3849], ["N", 0.1667, 0.6667, 0.3709], ["N", 0.3333, 1.0, 0.3709], ["N", 0.1667, 0.1667, 0.3709], ["N", 0.3333, 0.5, 0.3709], ["N", 0.5, 0.8333, 0.3709], ["N", 0.5, 0.3333, 0.3709], ["N", 0.6667, 0.6667, 0.3709], ["N", 0.8333, 1.0, 0.3709], ["N", 0.6667, 0.1667, 0.3709], ["N", 0.8333, 0.5, 0.3709], ["N", 0.0, 0.8333, 0.3709], ["N", 1.0, 0.3333, 0.3709], ["H", 0.3333, 1.0, 0.3487], ["H", 0.1667, 0.1667, 0.3487], ["H", 0.3333, 0.5, 0.3487], ["H", 0.5, 0.8333, 0.3487], ["H", 0.6667, 0.6667, 0.3487], ["H", 0.6667, 0.1667, 0.3487], ["H", 0.8333, 0.5, 0.3487], ["H", 0.0, 0.8333, 0.3487], ["H", 1.0, 0.3333, 0.3487], ["Ga", 0.0024, 0.5, 0.0079], ["Ga", 0.1638, 0.8287, 0.9951], ["Ga", 0.0013, 0.9969, 0.9971], ["Ga", 0.1755, 0.3385, 0.9979], ["Ga", 0.34, 0.6669, 0.998], ["Ga", 0.3357, 0.1665, 0.0074], ["Ga", 0.5096, 0.4957, 0.0004], ["Ga", 0.6629, 0.8365, 0.0009], ["Ga", 0.5014, 0.0113, 0.9985], ["Ga", 0.683, 0.3382, 0.9984], ["Ga", 0.8349, 0.6706, 0.0007], ["Ga", 0.835, 0.1654, 0.999], ["N", 0.1712, 0.6683, 0.0128], ["N", 0.327, 0.9941, 0.0132], ["N", 0.167, 0.1672, 0.0131], ["N", 0.3412, 0.5005, 0.0136], ["N", 0.496, 0.8395, 0.0137], ["N", 0.5088, 0.3281, 0.0149], ["N", 0.6674, 0.6691, 0.0144], ["N", 0.8381, 0.0003, 0.0136], ["N", 0.673, 0.17, 0.0142], ["N", 0.8384, 0.5058, 0.0156], ["N", 0.0059, 0.8357, 0.0132], ["N", 0.0052, 0.3332, 0.0135], ["Ga", 0.1697, 0.6696, 0.0565], ["Ga", 0.3325, 0.9968, 0.0566], ["Ga", 0.1643, 0.1662, 0.0566], ["Ga", 0.3344, 0.5003, 0.0559], ["Ga", 0.4994, 0.8343, 0.056], ["Ga", 0.5027, 0.3342, 0.0575], ["Ga", 0.6667, 0.6674, 0.0566], ["Ga", 0.8342, 0.9998, 0.056], ["Ga", 0.6674, 0.167, 0.0562], ["Ga", 0.8321, 0.5006, 0.0578], ["Ga", 0.0017, 0.8345, 0.0556], ["Ga", 0.0003, 0.331, 0.057], ["N", 0.0, 0.5, 0.0705], ["N", 0.1667, 0.8333, 0.0705], ["N", 0.0, 0.0, 0.0705], ["N", 0.1667, 0.3333, 0.0705], ["N", 0.3333, 0.6667, 0.0705], ["N", 0.3333, 0.1667, 0.0705], ["N", 0.5, 0.5, 0.0705], ["N", 0.6667, 0.8333, 0.0705], ["N", 0.5, 0.0, 0.0705], ["N", 0.6667, 0.3333, 0.0705], ["N", 0.8333, 0.6667, 0.0705], ["N", 0.8333, 0.1667, 0.0705], ["Ga", 0.0, 0.5, 0.1131], ["Ga", 0.1667, 0.8333, 0.1131], ["Ga", 0.0, 0.0, 0.1131], ["Ga", 0.1667, 0.3333, 0.1131], ["Ga", 0.3333, 0.6667, 0.1131], ["Ga", 0.3333, 0.1667, 0.1131], ["Ga", 0.5, 0.5, 0.1131], ["Ga", 0.6667, 0.8333, 0.1131], ["Ga", 0.5, 0.0, 0.1131], ["Ga", 0.6667, 0.3333, 0.1131], ["Ga", 0.8333, 0.6667, 0.1131], ["Ga", 0.8333, 0.1667, 0.1131], ["N", 0.1667, 0.6667, 0.1271], ["N", 0.3333, 1.0, 0.1271], ["N", 0.1667, 0.1667, 0.1271], ["N", 0.3333, 0.5, 0.1271], ["N", 0.5, 0.8333, 0.1271], ["N", 0.5, 0.3333, 0.1271], ["N", 0.6667, 0.6667, 0.1271], ["N", 0.8333, 1.0, 0.1271], ["N", 0.6667, 0.1667, 0.1271], ["N", 0.8333, 0.5, 0.1271], ["N", 0.0, 0.8333, 0.1271], ["N", 1.0, 0.3333, 0.1271], ["Ga", 0.1667, 0.6667, 0.1697], ["Ga", 0.3333, 1.0, 0.1697], ["Ga", 0.1667, 0.1667, 0.1697], ["Ga", 0.3333, 0.5, 0.1697], ["Ga", 0.5, 0.8333, 0.1697], ["Ga", 0.5, 0.3333, 0.1697], ["Ga", 0.6667, 0.6667, 0.1697], ["Ga", 0.8333, 1.0, 0.1697], ["Ga", 0.6667, 0.1667, 0.1697], ["Ga", 0.8333, 0.5, 0.1697], ["Ga", 0.0, 0.8333, 0.1697], ["Ga", 1.0, 0.3333, 0.1697], ["N", 0.0, 0.5, 0.1837], ["N", 0.1667, 0.8333, 0.1837], ["N", 0.0, 0.0, 0.1837], ["N", 0.1667, 0.3333, 0.1837], ["N", 0.3333, 0.6667, 0.1837], ["N", 0.3333, 0.1667, 0.1837], ["N", 0.5, 0.5, 0.1837], ["N", 0.6667, 0.8333, 0.1837], ["N", 0.5, 0.0, 0.1837], ["N", 0.6667, 0.3333, 0.1837], ["N", 0.8333, 0.6667, 0.1837], ["N", 0.8333, 0.1667, 0.1837], ["Ga", 0.0, 0.5, 0.2263], ["Ga", 0.1667, 0.8333, 0.2263], ["Ga", 0.0, 0.0, 0.2263], ["Ga", 0.1667, 0.3333, 0.2263], ["Ga", 0.3333, 0.6667, 0.2263], ["Ga", 0.3333, 0.1667, 0.2263], ["Ga", 0.5, 0.5, 0.2263], ["Ga", 0.6667, 0.8333, 0.2263], ["Ga", 0.5, 0.0, 0.2263], ["Ga", 0.6667, 0.3333, 0.2263], ["Ga", 0.8333, 0.6667, 0.2263], ["Ga", 0.8333, 0.1667, 0.2263], ["N", 0.1667, 0.6667, 0.2402], ["N", 0.3333, 1.0, 0.2402], ["N", 0.1667, 0.1667, 0.2402], ["N", 0.3333, 0.5, 0.2402], ["N", 0.5, 0.8333, 0.2402], ["N", 0.5, 0.3333, 0.2402], ["N", 0.6667, 0.6667, 0.2402], ["N", 0.8333, 1.0, 0.2402], ["N", 0.6667, 0.1667, 0.2402], ["N", 0.8333, 0.5, 0.2402], ["N", 0.0, 0.8333, 0.2402], ["N", 1.0, 0.3333, 0.2402], ["H", 0.3333, 1.0, 0.2625], ["H", 0.1667, 0.1667, 0.2625], ["H", 0.3333, 0.5, 0.2625], ["H", 0.5, 0.8333, 0.2625], ["H", 0.6667, 0.6667, 0.2625], ["H", 0.6667, 0.1667, 0.2625], ["H", 0.8333, 0.5, 0.2625], ["H", 0.0, 0.8333, 0.2625], ["H", 1.0, 0.3333, 0.2625], ["O", 0.3174, 0.7014, 0.6474], ["Y", 0.3913, 0.4928, 0.9349], ["O", 0.3357, 0.8117, 0.7032], ["Y", 0.0134, 0.8676, 0.6813], ["O", 0.4086, 0.0249, 0.7611], ["Tb", 0.7873, 0.977, 0.6799], ["O", 0.5146, 0.5062, 0.8499], ["O", 0.0202, 0.6898, 0.7091], ["O", 0.4803, 0.8673, 0.8341], ["O", 0.6433, 0.8472, 0.9619], ["O", 0.4961, 0.1726, 0.7018], ["O", 0.8403, 0.1721, 0.6531], ["Y", 0.8385, 0.533, 0.7348], ["O", 0.9709, 0.9973, 0.6518], ["O", 0.3141, 0.1491, 0.6522], ["O", 0.3081, 0.5538, 0.8975], ["Y", 0.0077, 0.1771, 0.9329], ["Y", 0.355, 0.9866, 0.677], ["O", 0.5744, 0.7328, 0.7938], ["O", 0.1885, 0.9822, 0.7118], ["O", 0.101, 0.0984, 0.8942], ["Y", 0.523, 0.2686, 0.747], ["O", 0.9723, 0.1172, 0.7071], ["O", 0.6985, 0.5783, 0.7657], ["O", 0.7239, 0.1054, 0.8515], ["Y", 0.3307, 0.2793, 0.8684], ["O", 0.2399, 0.8794, 0.8893], ["O", 0.9213, 0.7574, 0.9027], ["Tb", 0.7341, 0.6287, 0.8707], ["O", 0.7495, 0.3814, 0.9606], ["O", 0.9211, 0.2846, 0.7936], ["O", 0.9321, 0.4609, 0.8471], ["O", 0.0187, 0.4629, 0.6491], ["Y", 0.1017, 0.257, 0.802], ["Tb", 0.8785, 0.4486, 0.8005], ["Y", 0.1341, 0.6414, 0.6766], ["O", 0.9482, 0.2643, 0.8936], ["O", 0.0657, 0.5856, 0.9027], ["Y", 0.9872, 0.8761, 0.8041], ["O", 0.6772, 0.0535, 0.7088], ["Tb", 0.7224, 0.7756, 0.7496], ["Y", 0.1163, 0.9366, 0.9187], ["O", 0.9997, 0.6153, 0.77], ["O", 0.5052, 0.0721, 0.9608], ["O", 0.8849, 0.685, 0.8341], ["O", 0.7128, 0.9822, 0.7649], ["Y", 0.0304, 0.3123, 0.6821], ["O", 0.3164, 0.4763, 0.7908], ["Tb", 0.4996, 0.711, 0.8724], ["Y", 0.6946, 0.9493, 0.8154], ["Y", 0.3437, 0.0807, 0.8039], ["O", 0.8938, 0.3559, 0.7071], ["O", 0.8389, 0.1645, 0.9596], ["Y", 0.6427, 0.0169, 0.9342], ["O", 0.3434, 0.3134, 0.7267], ["O", 0.7425, 0.3294, 0.7585], ["O", 0.3913, 0.3098, 0.9125], ["Tb", 0.5607, 0.2927, 0.9329], ["O", 0.8005, 0.7911, 0.7013], ["O", 0.1718, 0.1044, 0.7872], ["O", 0.0093, 0.995, 0.9564], ["O", 0.6462, 0.4534, 0.7072], ["Tb", 0.0831, 0.7152, 0.856], ["O", 0.2262, 0.5036, 0.6961], ["O", 0.1733, 0.8678, 0.8172], ["O", 0.1621, 0.3016, 0.8476], ["O", 0.8801, 0.6822, 0.6496], ["Tb", 0.8532, 0.2044, 0.7472], ["O", 0.5384, 0.0395, 0.651], ["Tb", 0.3479, 0.6896, 0.8042], ["O", 0.9589, 0.8799, 0.7573], ["O", 0.3343, 0.6447, 0.9588], ["Tb", 0.4376, 0.6764, 0.6795], ["Tb", 0.9024, 0.0562, 0.8687], ["O", 0.6392, 0.7927, 0.6528], ["Y", 0.1201, 0.4507, 0.8712], ["O", 0.8438, 0.683, 0.9616], ["Tb", 0.43, 0.3135, 0.6828], ["Tb", 0.7703, 0.7972, 0.9346], ["Y", 0.7825, 0.2934, 0.8763], ["Tb", 0.6946, 0.233, 0.6791], ["O", 0.93, 0.0305, 0.8203], ["O", 0.6001, 0.6497, 0.907], ["O", 0.811, 0.9893, 0.9123], ["Y", 0.8962, 0.5662, 0.9315], ["O", 0.1606, 0.8084, 0.9547], ["O", 0.5972, 0.1533, 0.9033], ["O", 0.5184, 0.7043, 0.7246], ["O", 0.1861, 0.3349, 0.9583], ["Y", 0.6945, 0.6055, 0.6723], ["Tb", 0.2703, 0.7285, 0.9227], ["Tb", 0.169, 0.8024, 0.7456], ["O", 0.3037, 0.7152, 0.7598], ["O", 0.0943, 0.2919, 0.7518], ["Tb", 0.4617, 0.9993, 0.8694], ["O", 0.4034, 0.1465, 0.8495], ["O", 0.4704, 0.5022, 0.6548], ["Y", 0.5324, 0.5138, 0.8016], ["O", 0.5277, 0.4571, 0.9627], ["O", 0.4785, 0.3006, 0.7907], ["O", 0.2218, 0.6335, 0.8431], ["O", 0.7198, 0.8263, 0.8557], ["Tb", 0.1234, 0.1073, 0.7391], ["O", 0.6463, 0.3707, 0.6512], ["Tb", 0.2925, 0.486, 0.7424], ["O", 0.7298, 0.4496, 0.8999], ["O", 0.1624, 0.8348, 0.6522], ["O", 0.4806, 0.8567, 0.9021], ["Tb", 0.5056, 0.9049, 0.7393]]}, "structure_after_r2scan": {"lattice_angstrom": [[9.567, 5.524, 0.0], [-9.567, 5.524, 0.0], [0.0, 0.0, 45.909]], "sites_fractional": [["Ga", 0.9967, 0.4931, 0.611], ["Ga", 0.1633, 0.8327, 0.6118], ["Ga", 0.9913, 0.9977, 0.6125], ["Ga", 0.1642, 0.3329, 0.6027], ["Ga", 0.3274, 0.6736, 0.6095], ["Ga", 0.3288, 0.1617, 0.6125], ["Ga", 0.4924, 0.4968, 0.6129], ["Ga", 0.6591, 0.8252, 0.6122], ["Ga", 0.5052, 0.0047, 0.6122], ["Ga", 0.6606, 0.3388, 0.6121], ["Ga", 0.8422, 0.6687, 0.6102], ["Ga", 0.8286, 0.1644, 0.6125], ["N", 0.1574, 0.6646, 0.5963], ["N", 0.3332, 0.998, 0.5979], ["N", 0.1623, 0.1636, 0.5976], ["N", 0.3311, 0.5039, 0.5974], ["N", 0.5001, 0.8355, 0.5969], ["N", 0.4904, 0.3319, 0.5975], ["N", 0.6649, 0.6602, 0.5985], ["N", 0.8243, 0.996, 0.5979], ["N", 0.6685, 0.1743, 0.5976], ["N", 0.833, 0.4977, 0.597], ["N", 0.002, 0.8392, 0.5965], ["N", 0.9947, 0.3265, 0.5959], ["Ga", 0.1648, 0.6669, 0.5545], ["Ga", 0.3337, 0.9992, 0.5554], ["Ga", 0.1662, 0.1636, 0.5543], ["Ga", 0.3357, 0.5026, 0.5539], ["Ga", 0.5012, 0.8351, 0.5548], ["Ga", 0.4989, 0.3331, 0.5552], ["Ga", 0.6668, 0.666, 0.5554], ["Ga", 0.8318, 0.9995, 0.5554], ["Ga", 0.667, 0.168, 0.5553], ["Ga", 0.833, 0.4993, 0.5549], ["Ga", 0.0008, 0.8343, 0.5546], ["Ga", 0.9968, 0.3323, 0.5535], ["N", 0.0, 0.5, 0.5406], ["N", 0.1667, 0.8333, 0.5406], ["N", 0.0, 0.0, 0.5406], ["N", 0.1667, 0.3333, 0.5406], ["N", 0.3333, 0.6667, 0.5406], ["N", 0.3333, 0.1667, 0.5406], ["N", 0.5, 0.5, 0.5406], ["N", 0.6667, 0.8333, 0.5406], ["N", 0.5, 0.0, 0.5406], ["N", 0.6667, 0.3333, 0.5406], ["N", 0.8333, 0.6667, 0.5406], ["N", 0.8333, 0.1667, 0.5406], ["Ga", 0.0, 0.5, 0.498], ["Ga", 0.1667, 0.8333, 0.498], ["Ga", 0.0, 0.0, 0.498], ["Ga", 0.1667, 0.3333, 0.498], ["Ga", 0.3333, 0.6667, 0.498], ["Ga", 0.3333, 0.1667, 0.498], ["Ga", 0.5, 0.5, 0.498], ["Ga", 0.6667, 0.8333, 0.498], ["Ga", 0.5, 0.0, 0.498], ["Ga", 0.6667, 0.3333, 0.498], ["Ga", 0.8333, 0.6667, 0.498], ["Ga", 0.8333, 0.1667, 0.498], ["N", 0.1667, 0.6667, 0.4841], ["N", 0.3333, 1.0, 0.4841], ["N", 0.1667, 0.1667, 0.4841], ["N", 0.3333, 0.5, 0.4841], ["N", 0.5, 0.8333, 0.4841], ["N", 0.5, 0.3333, 0.4841], ["N", 0.6667, 0.6667, 0.4841], ["N", 0.8333, 1.0, 0.4841], ["N", 0.6667, 0.1667, 0.4841], ["N", 0.8333, 0.5, 0.4841], ["N", 0.0, 0.8333, 0.4841], ["N", 1.0, 0.3333, 0.4841], ["Ga", 0.1667, 0.6667, 0.4414], ["Ga", 0.3333, 1.0, 0.4414], ["Ga", 0.1667, 0.1667, 0.4414], ["Ga", 0.3333, 0.5, 0.4414], ["Ga", 0.5, 0.8333, 0.4414], ["Ga", 0.5, 0.3333, 0.4414], ["Ga", 0.6667, 0.6667, 0.4414], ["Ga", 0.8333, 1.0, 0.4414], ["Ga", 0.6667, 0.1667, 0.4414], ["Ga", 0.8333, 0.5, 0.4414], ["Ga", 0.0, 0.8333, 0.4414], ["Ga", 1.0, 0.3333, 0.4414], ["N", 0.0, 0.5, 0.4275], ["N", 0.1667, 0.8333, 0.4275], ["N", 0.0, 0.0, 0.4275], ["N", 0.1667, 0.3333, 0.4275], ["N", 0.3333, 0.6667, 0.4275], ["N", 0.3333, 0.1667, 0.4275], ["N", 0.5, 0.5, 0.4275], ["N", 0.6667, 0.8333, 0.4275], ["N", 0.5, 0.0, 0.4275], ["N", 0.6667, 0.3333, 0.4275], ["N", 0.8333, 0.6667, 0.4275], ["N", 0.8333, 0.1667, 0.4275], ["Ga", 0.0, 0.5, 0.3849], ["Ga", 0.1667, 0.8333, 0.3849], ["Ga", 0.0, 0.0, 0.3849], ["Ga", 0.1667, 0.3333, 0.3849], ["Ga", 0.3333, 0.6667, 0.3849], ["Ga", 0.3333, 0.1667, 0.3849], ["Ga", 0.5, 0.5, 0.3849], ["Ga", 0.6667, 0.8333, 0.3849], ["Ga", 0.5, 0.0, 0.3849], ["Ga", 0.6667, 0.3333, 0.3849], ["Ga", 0.8333, 0.6667, 0.3849], ["Ga", 0.8333, 0.1667, 0.3849], ["N", 0.1667, 0.6667, 0.3709], ["N", 0.3333, 1.0, 0.3709], ["N", 0.1667, 0.1667, 0.3709], ["N", 0.3333, 0.5, 0.3709], ["N", 0.5, 0.8333, 0.3709], ["N", 0.5, 0.3333, 0.3709], ["N", 0.6667, 0.6667, 0.3709], ["N", 0.8333, 1.0, 0.3709], ["N", 0.6667, 0.1667, 0.3709], ["N", 0.8333, 0.5, 0.3709], ["N", 0.0, 0.8333, 0.3709], ["N", 1.0, 0.3333, 0.3709], ["H", 0.3333, 1.0, 0.3487], ["H", 0.1667, 0.1667, 0.3487], ["H", 0.3333, 0.5, 0.3487], ["H", 0.5, 0.8333, 0.3487], ["H", 0.6667, 0.6667, 0.3487], ["H", 0.6667, 0.1667, 0.3487], ["H", 0.8333, 0.5, 0.3487], ["H", 0.0, 0.8333, 0.3487], ["H", 1.0, 0.3333, 0.3487], ["Ga", 0.0021, 0.5, 0.0075], ["Ga", 0.1643, 0.8289, 0.9955], ["Ga", 0.0018, 0.997, 0.9972], ["Ga", 0.1753, 0.3384, 0.9981], ["Ga", 0.3401, 0.6669, 0.9983], ["Ga", 0.3366, 0.1671, 0.007], ["Ga", 0.5099, 0.497, 0.0003], ["Ga", 0.6635, 0.8372, 0.0009], ["Ga", 0.5018, 0.0115, 0.9986], ["Ga", 0.6828, 0.3383, 0.9984], ["Ga", 0.8359, 0.6714, 0.0005], ["Ga", 0.835, 0.1652, 0.999], ["N", 0.1713, 0.6681, 0.013], ["N", 0.328, 0.9949, 0.0134], ["N", 0.1678, 0.1675, 0.0132], ["N", 0.3414, 0.5005, 0.0137], ["N", 0.4968, 0.8399, 0.0138], ["N", 0.5095, 0.3292, 0.0148], ["N", 0.6685, 0.67, 0.0143], ["N", 0.8386, 0.0004, 0.0137], ["N", 0.6733, 0.1703, 0.0143], ["N", 0.8384, 0.5063, 0.0155], ["N", 0.0064, 0.836, 0.0134], ["N", 0.0051, 0.3334, 0.0135], ["Ga", 0.1696, 0.6694, 0.0563], ["Ga", 0.3325, 0.997, 0.0564], ["Ga", 0.1645, 0.1663, 0.0564], ["Ga", 0.3345, 0.5003, 0.0558], ["Ga", 0.4995, 0.8345, 0.0559], ["Ga", 0.5028, 0.3343, 0.0572], ["Ga", 0.6669, 0.6676, 0.0564], ["Ga", 0.8343, 0.9998, 0.0559], ["Ga", 0.6675, 0.167, 0.0561], ["Ga", 0.8322, 0.5008, 0.0576], ["Ga", 0.0016, 0.8344, 0.0556], ["Ga", 0.0003, 0.3311, 0.0567], ["N", 0.0, 0.5, 0.0705], ["N", 0.1667, 0.8333, 0.0705], ["N", 0.0, 0.0, 0.0705], ["N", 0.1667, 0.3333, 0.0705], ["N", 0.3333, 0.6667, 0.0705], ["N", 0.3333, 0.1667, 0.0705], ["N", 0.5, 0.5, 0.0705], ["N", 0.6667, 0.8333, 0.0705], ["N", 0.5, 0.0, 0.0705], ["N", 0.6667, 0.3333, 0.0705], ["N", 0.8333, 0.6667, 0.0705], ["N", 0.8333, 0.1667, 0.0705], ["Ga", 0.0, 0.5, 0.1131], ["Ga", 0.1667, 0.8333, 0.1131], ["Ga", 0.0, 0.0, 0.1131], ["Ga", 0.1667, 0.3333, 0.1131], ["Ga", 0.3333, 0.6667, 0.1131], ["Ga", 0.3333, 0.1667, 0.1131], ["Ga", 0.5, 0.5, 0.1131], ["Ga", 0.6667, 0.8333, 0.1131], ["Ga", 0.5, 0.0, 0.1131], ["Ga", 0.6667, 0.3333, 0.1131], ["Ga", 0.8333, 0.6667, 0.1131], ["Ga", 0.8333, 0.1667, 0.1131], ["N", 0.1667, 0.6667, 0.1271], ["N", 0.3333, 1.0, 0.1271], ["N", 0.1667, 0.1667, 0.1271], ["N", 0.3333, 0.5, 0.1271], ["N", 0.5, 0.8333, 0.1271], ["N", 0.5, 0.3333, 0.1271], ["N", 0.6667, 0.6667, 0.1271], ["N", 0.8333, 1.0, 0.1271], ["N", 0.6667, 0.1667, 0.1271], ["N", 0.8333, 0.5, 0.1271], ["N", 0.0, 0.8333, 0.1271], ["N", 1.0, 0.3333, 0.1271], ["Ga", 0.1667, 0.6667, 0.1697], ["Ga", 0.3333, 1.0, 0.1697], ["Ga", 0.1667, 0.1667, 0.1697], ["Ga", 0.3333, 0.5, 0.1697], ["Ga", 0.5, 0.8333, 0.1697], ["Ga", 0.5, 0.3333, 0.1697], ["Ga", 0.6667, 0.6667, 0.1697], ["Ga", 0.8333, 1.0, 0.1697], ["Ga", 0.6667, 0.1667, 0.1697], ["Ga", 0.8333, 0.5, 0.1697], ["Ga", 0.0, 0.8333, 0.1697], ["Ga", 1.0, 0.3333, 0.1697], ["N", 0.0, 0.5, 0.1837], ["N", 0.1667, 0.8333, 0.1837], ["N", 0.0, 0.0, 0.1837], ["N", 0.1667, 0.3333, 0.1837], ["N", 0.3333, 0.6667, 0.1837], ["N", 0.3333, 0.1667, 0.1837], ["N", 0.5, 0.5, 0.1837], ["N", 0.6667, 0.8333, 0.1837], ["N", 0.5, 0.0, 0.1837], ["N", 0.6667, 0.3333, 0.1837], ["N", 0.8333, 0.6667, 0.1837], ["N", 0.8333, 0.1667, 0.1837], ["Ga", 0.0, 0.5, 0.2263], ["Ga", 0.1667, 0.8333, 0.2263], ["Ga", 0.0, 0.0, 0.2263], ["Ga", 0.1667, 0.3333, 0.2263], ["Ga", 0.3333, 0.6667, 0.2263], ["Ga", 0.3333, 0.1667, 0.2263], ["Ga", 0.5, 0.5, 0.2263], ["Ga", 0.6667, 0.8333, 0.2263], ["Ga", 0.5, 0.0, 0.2263], ["Ga", 0.6667, 0.3333, 0.2263], ["Ga", 0.8333, 0.6667, 0.2263], ["Ga", 0.8333, 0.1667, 0.2263], ["N", 0.1667, 0.6667, 0.2402], ["N", 0.3333, 1.0, 0.2402], ["N", 0.1667, 0.1667, 0.2402], ["N", 0.3333, 0.5, 0.2402], ["N", 0.5, 0.8333, 0.2402], ["N", 0.5, 0.3333, 0.2402], ["N", 0.6667, 0.6667, 0.2402], ["N", 0.8333, 1.0, 0.2402], ["N", 0.6667, 0.1667, 0.2402], ["N", 0.8333, 0.5, 0.2402], ["N", 0.0, 0.8333, 0.2402], ["N", 1.0, 0.3333, 0.2402], ["H", 0.3333, 1.0, 0.2625], ["H", 0.1667, 0.1667, 0.2625], ["H", 0.3333, 0.5, 0.2625], ["H", 0.5, 0.8333, 0.2625], ["H", 0.6667, 0.6667, 0.2625], ["H", 0.6667, 0.1667, 0.2625], ["H", 0.8333, 0.5, 0.2625], ["H", 0.0, 0.8333, 0.2625], ["H", 1.0, 0.3333, 0.2625], ["O", 0.3156, 0.7018, 0.6477], ["Y", 0.3859, 0.4885, 0.9349], ["O", 0.3274, 0.8067, 0.7039], ["Y", 0.009, 0.8648, 0.6815], ["O", 0.3973, 0.0183, 0.7614], ["Tb", 0.7817, 0.9736, 0.68], ["O", 0.5052, 0.5017, 0.85], ["O", 0.0144, 0.6866, 0.7088], ["O", 0.4762, 0.8624, 0.8347], ["O", 0.6419, 0.8474, 0.962], ["O", 0.4908, 0.1703, 0.7023], ["O", 0.8376, 0.1702, 0.6531], ["Y", 0.8351, 0.529, 0.7346], ["O", 0.9681, 0.9949, 0.6516], ["O", 0.3121, 0.1476, 0.652], ["O", 0.3003, 0.5478, 0.898], ["Y", 0.0052, 0.1736, 0.9328], ["Y", 0.3511, 0.9838, 0.6774], ["O", 0.5678, 0.7268, 0.7939], ["O", 0.1862, 0.9815, 0.711], ["O", 0.0979, 0.0949, 0.8949], ["Y", 0.5186, 0.2671, 0.7475], ["O", 0.9682, 0.1122, 0.7072], ["O", 0.6902, 0.5709, 0.7652], ["O", 0.7216, 0.1022, 0.8513], ["Y", 0.3208, 0.2731, 0.8691], ["O", 0.2344, 0.8754, 0.8901], ["O", 0.9172, 0.7513, 0.9017], ["Tb", 0.7268, 0.6226, 0.8698], ["O", 0.7487, 0.381, 0.9607], ["O", 0.9203, 0.2912, 0.794], ["O", 0.9267, 0.4594, 0.8481], ["O", 0.0172, 0.4598, 0.6492], ["Y", 0.0939, 0.2527, 0.8024], ["Tb", 0.8671, 0.451, 0.801], ["Y", 0.131, 0.6387, 0.6769], ["O", 0.9411, 0.2605, 0.8941], ["O", 0.0603, 0.5812, 0.9031], ["Y", 0.9825, 0.8715, 0.8039], ["O", 0.6692, 0.0476, 0.7089], ["Tb", 0.7182, 0.7715, 0.7497], ["Y", 0.1108, 0.9316, 0.9191], ["O", 0.993, 0.6146, 0.7702], ["O", 0.5045, 0.0723, 0.961], ["O", 0.875, 0.6737, 0.8321], ["O", 0.7082, 0.9789, 0.7655], ["Y", 0.0262, 0.3082, 0.6827], ["O", 0.3096, 0.4694, 0.7918], ["Tb", 0.4914, 0.705, 0.8718], ["Y", 0.6893, 0.9427, 0.8158], ["Y", 0.3378, 0.077, 0.8045], ["O", 0.8913, 0.3539, 0.7076], ["O", 0.8369, 0.1612, 0.9597], ["Y", 0.641, 0.0151, 0.9338], ["O", 0.3406, 0.3115, 0.7281], ["O", 0.7369, 0.3261, 0.7586], ["O", 0.3847, 0.3053, 0.913], ["Tb", 0.5568, 0.289, 0.9327], ["O", 0.7936, 0.7847, 0.7011], ["O", 0.1665, 0.1008, 0.7878], ["O", 0.0097, 0.9947, 0.9568], ["O", 0.6429, 0.4477, 0.7069], ["Tb", 0.0741, 0.7097, 0.8567], ["O", 0.2232, 0.4978, 0.6956], ["O", 0.1669, 0.8661, 0.8188], ["O", 0.148, 0.2903, 0.8484], ["O", 0.8779, 0.6803, 0.6494], ["Tb", 0.8489, 0.2032, 0.7483], ["O", 0.5352, 0.0379, 0.6512], ["Tb", 0.3416, 0.6833, 0.8047], ["O", 0.9585, 0.8746, 0.7567], ["O", 0.3324, 0.6421, 0.9593], ["Tb", 0.4361, 0.6729, 0.6796], ["Tb", 0.9016, 0.0567, 0.8684], ["O", 0.6362, 0.789, 0.6521], ["Y", 0.1129, 0.4465, 0.8715], ["O", 0.8446, 0.6833, 0.9614], ["Tb", 0.423, 0.3107, 0.6836], ["Tb", 0.7626, 0.7909, 0.934], ["Y", 0.7763, 0.2884, 0.876], ["Tb", 0.6911, 0.2324, 0.6797], ["O", 0.9233, 0.0253, 0.8194], ["O", 0.5925, 0.6435, 0.9067], ["O", 0.8082, 0.9858, 0.9123], ["Y", 0.8905, 0.562, 0.9309], ["O", 0.1593, 0.8072, 0.9552], ["O", 0.5924, 0.1486, 0.9032], ["O", 0.512, 0.7006, 0.7253], ["O", 0.182, 0.3324, 0.9585], ["Y", 0.6921, 0.5995, 0.672], ["Tb", 0.2658, 0.7246, 0.923], ["Tb", 0.1646, 0.8011, 0.7455], ["O", 0.2958, 0.7072, 0.7601], ["O", 0.0885, 0.2876, 0.752], ["Tb", 0.4537, 0.9939, 0.8696], ["O", 0.3963, 0.1438, 0.8501], ["O", 0.4689, 0.4994, 0.6544], ["Y", 0.5263, 0.5083, 0.8018], ["O", 0.5269, 0.4593, 0.9626], ["O", 0.4781, 0.2962, 0.7918], ["O", 0.2169, 0.6307, 0.8442], ["O", 0.7161, 0.8211, 0.8558], ["Tb", 0.1205, 0.104, 0.7395], ["O", 0.6452, 0.3701, 0.6509], ["Tb", 0.2872, 0.4843, 0.743], ["O", 0.7226, 0.444, 0.9], ["O", 0.1589, 0.8326, 0.6524], ["O", 0.4768, 0.8527, 0.9025], ["Tb", 0.4998, 0.9001, 0.7402]]}, "definitions": "The barrier for holes is the channel's valence edge less the insulator's, and that for electrons is the insulator's conduction edge less the channel's. By our own rule, the glass's valence edge passes over one filled level for every 20 anions, which in oxides usually puts it 0.2 to 0.7 eV under the highest, and with nitrogen can put it further. Its conduction edge passes over up to as many empty levels that are spread over fewer than ten atoms.", "run_times": ["r²SCAN and HSE06 on the channel's crystal in our DFT code (4 atoms): 11 s on 16 vCPUs (Intel Xeon).", "melt, quench and vibrations of the glass with PET-MAD, 6 runs (95 atoms): 1,433 to 2,100 s each on 4 vCPUs (AMD EPYC).", "r²SCAN relaxation of the glass in our DFT code, 6 runs (95 atoms): 122 to 414 s each on 16 vCPUs (AMD EPYC, Intel Xeon).", "levels of the glass in our DFT code, once with HSE06 and twice with dielectric-dependent PBE0, 6 runs (95 atoms): 198 to 350 s each on 16 vCPUs (AMD EPYC, Intel Xeon).", "melt and quench of the insulator on the channel with PET-MAD, 10 runs (277 atoms): 621 to 1,674 s each on 16 vCPUs (AMD EPYC, Intel Xeon).", "r²SCAN relaxation of the stack in our DFT code, 10 runs (367 atoms): 305 to 1,172 s each on 16 vCPUs (AMD EPYC, Intel Xeon)."]}